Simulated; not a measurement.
{"formula": "Zr6FeAl2", "space_group": "P-62m", "property": "altermagnetism and spin splitting", "method": {"name": "r²SCAN", "program": "dft", "known_error": "Its classing of a given order agreed with a second analysis for all 137 antiferromagnets in our tests, so it is as sure as the calculated order and structure."}, "notes": ["The remaining notes are on the crystal's structure and ground state.", "r²SCAN puts the magnetic metals Cr, Fe and Co too low in energy beside many of their compounds, so one that has been made can seem unstable, most of all where that element is among its competing phases.", "A non-collinear magnetic order, of which none was calculated, may be lower.", "r²SCAN can give a metal moments that are too large, or that the real one lacks, and can choose the wrong order."], "values": {"is_altermagnet": false, "largest_spin_moment_within_a_sphere_μB": 1.46}, "structure": {"cell": {"a": 7.952, "c": 3.332}, "sites": [["Zr", "3f", 0.3975, 0, 0], ["Zr", "3g", 0.7493, 0, 0.5], ["Fe", "1a", 0, 0, 0], ["Al", "2d", "1/3", "2/3", 0.5]], "relaxed_in": "r²SCAN", "starting_structure": "a measured one from the Crystallography Open Database"}, "ground_state": {"method": "r²SCAN", "program": "dft", "energy_above_hull_meV_per_atom": 40, "magnetic_order": "antiferromagnetic"}, "notes_on_the_results": {"notes": ["In the calculated order, spins are parallel out to 6.66 Å, and opposed in 2/3 of the Fe–Fe pairs at 7.95 Å and in 2/3 at 8.62 Å. The real crystal's pattern can be another.", "It isn't an altermagnet, since a translation takes one spin's atoms to the other's, which makes the two spins' bands the same at every k-point. None of the orders that were searched is one."]}}